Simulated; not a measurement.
{"formula": "TaNb2Co9", "space_group": "R-3m", "property": "relaxed structure and formation energy", "method": {"name": "r²SCAN", "program": "dft", "known_error": "On magnetic metals in our tests, it missed measured formation enthalpies by 0.08 eV per atom and volumes by 2% on average. Its competing phases and elements may have used any of our builds. Put on one zero, their energies agreed within 0.13 meV per atom in nine of ten, but about one magnetic run in fifty ended in another state."}, "notes": ["A learned potential took the relaxation's first steps, and DFT finished it. No distortion of lower symmetry was looked for, except any that an order of spins or orbitals brings, so the crystal may be unstable against one.", "The values with spin–orbit coupling rest on a further run, with no atom moved and the spins started along c. All the others leave it out.", "The hull is built from a list of measured and predicted phases of these elements, in the same method. Most of those were relaxed by a learned potential and then loosely by DFT, which in a few left the potential's cell as it was.", "In our tests the cohesive energies of 22 transition metals missed by 0.4 eV per atom on average, and a compound carries its elements' errors in proportion.", "The states at the Fermi level are averaged over about 0.1 eV.", "A label such as Co1 counts that element's sites, in the structure's order.", "The formation energy is relative to bcc Ta, bcc Nb and ferromagnetic fcc Co (lower in r²SCAN than its usual form).", "Our list of phases has no other structure of this formula, so none was compared.", "r²SCAN puts the magnetic metals Cr, Fe and Co too low in energy beside many of their compounds, so one that has been made can seem unstable, most of all where that element is among its competing phases. In our tests, the formation energies of CoSb, Co₂P, Zr₂Co, HfCo₂, FeGe, FeSi and Cr₃Si lay about 0.1 to 0.2 eV per atom above measured ones, but those of Pt's alloys with Cr or Fe (CrPt₃, FePt, FePt₃ and Fe₃Pt) lay about as far below.", "r²SCAN can give a metal moments that are too large, or that the real one lacks, and can choose the wrong order."], "structure": {"cell": {"a": 5.134, "c": 18.715}, "sites": [["Ta", "3a", 0, 0, 0], ["Nb", "6c", 0, 0, 0.2179], ["Co", "9e", 0.5, 0, 0], ["Co", "18h", 0.1579, 0.8421, 0.5565]], "relaxed_in": "r²SCAN", "before_relaxation": {"source": "a calculated one from the Open Quantum Materials Database", "space_group": "R-3m", "cell": {"a": 5.148, "c": 18.668}, "sites": [["Ta", "3a", 0, 0, 0], ["Nb", "6c", 0, 0, 0.2182], ["Co", "9e", 0.5, 0, 0], ["Co", "18h", 0.1569, 0.8431, 0.5566]]}}, "values": {"formation_energy_eV_per_atom": -0.042, "energy_above_hull_meV_per_atom": 35, "cohesive_energy_eV_per_atom": 5.32, "band_gap_eV": 0.0, "states_at_fermi_level_per_eV_per_atom": 0.71, "unenhanced_sommerfeld_coefficient_mJ_per_K2_per_mol_of_atoms": 1.66, "density_g_per_cm3": 10.46, "volume_Å3_per_atom": 11.87, "magnetic_order": "ferromagnetic", "kind_of_order_is_decided_in_this_method": true, "net_moment_μB_per_formula_unit": 5.56, "formation_energy_with_spin_orbit_eV_per_atom": -0.044, "band_gap_with_spin_orbit_eV": 0.0, "states_at_fermi_level_with_spin_orbit_per_eV_per_atom": 0.7, "dimensions_of_bonding": 3, "is_polar": false, "nearest_neighbours_Å": {"Co–Co": 2.43, "Nb–Co": 2.55, "Ta–Co": 2.57}, "neighbours": {"Ta": "12 Co (6 at 2.57 and 6 at 2.59 Å) [cuboctahedron]", "Nb": "12 Co (3 at 2.55, 6 at 2.57 and 3 at 2.62 Å) [anticuboctahedron]", "Co1": "8 Co (4 at 2.52 and 4 at 2.57 Å), 2 Ta at 2.57 Å and 2 Nb at 2.62 Å [cuboctahedron]", "Co2": "8 Co at 2.43 to 2.70 Å, 3 Nb (1 at 2.55 and 2 at 2.57 Å) and 1 Ta at 2.59 Å [anticuboctahedron]"}, "shortest_distances_of_other_pairs_Å": {"Nb–Nb": 3.53, "Ta–Nb": 3.67}, "lowest_mixture_of_other_formulas": [{"formula": "Co", "share_of_atoms": 0.5}, {"formula": "NbCo", "space_group": "Pm-3m", "share_of_atoms": 0.333, "formation_energy_eV_per_atom": -0.127, "structure_is_from": "the Materials Project"}, {"formula": "TaCo", "space_group": "Pm-3m", "share_of_atoms": 0.167, "formation_energy_eV_per_atom": -0.207, "structure_is_from": "the Materials Project"}], "energy_above_that_mixture_meV_per_atom": 35}, "notes_on_the_results": {"notes": ["The relaxed crystal is itself among the listed phases, one from OQMD."]}, "run_times": {"relaxation_and_ground_state": ["The learned potential PET-OMat, first guess at the structure, which DFT may not use (12 atoms): 13 s on 4 vCPUs (AMD EPYC).", "r²SCAN single point, 2 runs (12 atoms, spin-polarised): 64 s (108 k-points) and 74 s (245 k-points, light settings) on 4 vCPUs (Intel Xeon).", "r²SCAN single point, 2 runs (24 atoms, 121 k-points, spin-polarised, light settings): 2.9 to 8.4 min each on 16 vCPUs (Intel Xeon).", "r²SCAN relaxation, 4 runs (spin-polarised): from 20 s (12 atoms, 245 k-points, 5 steps) to 98 s (48 atoms, 100 k-points, 5 steps) on 16 vCPUs (Intel Xeon), summing to 3.0 min.", "r²SCAN single point, 5 runs (12 atoms, light settings): from 16 s (245 k-points) to 63 s (245 k-points, spin-polarised) on 4 vCPUs (Intel Xeon), summing to 2.7 min.", "r²SCAN single point, 12 runs (spin-polarised): from 13 s (24 atoms, 121 k-points, light settings) to 85 s (48 atoms, 196 k-points) on 16 vCPUs (Intel Xeon), summing to 8.4 min.", "r²SCAN single point with band energies (12 atoms, 784 k-points, bands at 165 k-points, spin-polarised): 44 s on 16 vCPUs (Intel Xeon).", "r²SCAN single point with density of states (12 atoms, 196 k-points, 1,568-point k-mesh for the density of states, spin-polarised): 22 s on 16 vCPUs (Intel Xeon).", "r²SCAN+SOC single point with density of states (12 atoms, 196 k-points, 1,568-point k-mesh for the density of states): 35 s on 16 vCPUs (AMD EPYC).", "Together these used 6.8 vCPU-hours."]}}